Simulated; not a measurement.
{"formula": "CaMgZnF6", "space_group": "P-31c", "property": "Bader charges", "method": {"name": "r²SCAN, with Bader's analysis of the density", "program": "our DFT code", "known_error": "In our tests on over 100 crystals, our DFT code's and VASP's mean charges of an element differed by 0.01 e in the median, and by about 0.3 e at most, in perchlorates, where our DFT code's match a calculation with all the electrons."}, "notes": ["A Bader charge is not an oxidation state: in a salt it's usually smaller, and in an alloy it also counts how the atoms share the space.", "Our own script averages the atoms' charges, and gives any maximum of the density on a bond between two like atoms of a non-metal or metalloid to those atoms.", "The remaining notes are on the crystal's structure and ground state.", "The gap of a halide in r²SCAN is typically 25 to 35% too narrow, by our tests."], "values": {"mean_charges_e": {"Ca": 1.71, "Mg": 1.79, "Zn": 1.51, "F": -0.84}, "mean_basin_volumes_Å3": {"Ca": 12.0, "Mg": 4.4, "Zn": 8.5, "F": 14.9}}, "structure": {"cell": {"a": 5.21, "c": 9.728}, "sites": [["Ca", "2b", 0, 0, 0], ["Mg", "2c", "1/3", "2/3", 0.25], ["Zn", "2d", "2/3", "1/3", 0.25], ["F", "12i", 0.0066, 0.3568, 0.1385]], "relaxed_in": "r²SCAN", "starting_structure": "a calculated one from the Alexandria database"}, "ground_state": {"method": "r²SCAN", "program": "our DFT code", "energy_above_hull_meV_per_atom": 21, "magnetic_order": "none"}, "run_times": {"this_property": ["Our DFT code, r²SCAN single point with Bader charges (18 atoms, 196 k-points): 17 s on 4 vCPUs (AMD EPYC)."]}}